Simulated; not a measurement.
{"formula": "C14H16N2", "space_group": "P2_1/c", "property": "spin–orbit splittings at the band edges", "method": {"name": "r²SCAN with spin–orbit coupling", "program": "dft", "known_error": "In our tests on 11 semiconductors with no atom heavier than tellurium, r²SCAN's split-off energies were typically 5% under the measured ones (in Carrier and Wei, arXiv:cond-mat/0403409), while its gaps are usually too narrow, and its spin splittings have had only one test against measurement (Sakano et al., arXiv:1205.3005)."}, "notes": ["The bands, and so the gap, were made self-consistent with spin–orbit coupling, with no atom moved.", "The crystal has an inversion, which with time reversal keeps every level twofold, so no band's spins are split.", "Coordinates of k are in the reciprocal axes of the conventional cell.", "The remaining notes are on the crystal's structure and ground state.", "In a crystal of molecules, the gap in r²SCAN+rVV10 was typically 35 to 45% narrower than by G₀W₀ in our tests."], "structure": {"cell": {"a": 5.795, "b": 7.575, "c": 12.275, "beta": 89.46}, "sites": [["C", "4e", 0.0243, 0.2117, 0.2457], ["C", "4e", 0.0407, 0.1697, 0.1354], ["C", "4e", 0.1945, 0.1612, 0.3184], ["C", "4e", 0.2336, 0.076, 0.0986], ["C", "4e", 0.3895, 0.0668, 0.2816], ["C", "4e", 0.4058, 0.0266, 0.1697], ["C", "4e", 0.4239, 0.5582, 0.037], ["H", "4e", 0.0947, 0.7084, 0.4199], ["H", "4e", 0.1237, 0.7155, 0.724], ["H", "4e", 0.1748, 0.1945, 0.4039], ["H", "4e", 0.249, 0.0401, 0.0133], ["H", "4e", 0.2436, 0.5439, 0.0133], ["H", "4e", 0.3082, 0.0569, 0.6838], ["H", "4e", 0.4704, 0.6969, 0.0238], ["H", "4e", 0.4445, 0.0463, 0.8589], ["N", "4e", 0.4395, 0.5128, 0.1505]], "relaxed_in": "r²SCAN+rVV10", "starting_structure": "a measured one from the Crystallography Open Database"}, "values": {"r²SCAN_gap_without_the_coupling_eV": 3.27, "r²SCAN_gap_with_the_coupling_eV": 3.27, "valence_top_at": "Γ", "conduction_bottom_at": "near k = (0.48, 0, −0.21)", "valence_spin_splitting_meV": 0, "valence_spin_splitting_coefficient_α_eV_Å": 0, "conduction_spin_splitting_meV": 0, "conduction_spin_splitting_coefficient_α_eV_Å": 0}, "ground_state": {"method": "r²SCAN+rVV10", "program": "dft", "energy_above_hull_meV_per_atom": 140, "magnetic_order": "none"}, "notes_on_the_results": {"notes": ["Without the coupling, neither edge is a threefold level that lies clear of the other bands, so no split-off energy is given.", "The remaining notes are on the crystal's structure and ground state.", "Its volume ends 8% smaller than in the measured structure from which it began. The calculation leaves out thermal and zero-point expansion."]}, "run_times": {"this_property": ["r²SCAN single point, 2 runs (64 atoms): 7 s (16 k-points) and 13 s (80 k-points) on 16 vCPUs (AMD EPYC).", "r²SCAN single point with band energies, 3 runs (64 atoms, 16 k-points): from 11 s (bands at 36 k-points) to 22 s (bands at 56 k-points) on 16 vCPUs (AMD EPYC), summing to 47 s.", "r²SCAN+SOC single point with band energies (64 atoms, 16 k-points, with a search for the band edges over many further k-points): 22 s on 16 vCPUs (AMD EPYC).", "Together these used 24 vCPU-minutes."]}}